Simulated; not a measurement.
{"formula": "Gd2Mo3O12", "space_group": "P-42_1m", "property": "vacancy", "of": {"defect": "Gd vacancy", "charge": 0}, "method": {"name": "r²SCAN supercell, relaxed in a fixed cell", "program": "dft", "known_error": "In 25 pure metals the vacancy's energy was 0.3 eV from the measured one on average and up to 1.1 eV off, and five vacancies other than O's in compounds with a gap were 0.2 to 1.1 eV too low; no alloy or metallic compound was checked, and of magnetic compounds only two oxides, whose O vacancies were 0.3 and 0.9 eV too high."}, "notes": ["Only the neutral defect was calculated, though in a crystal with a gap a charged one may cost less.", "The remaining notes are on the crystal's structure and ground state.", "A real form can lie above another if it is made at high pressure or temperature. DFT can also misrank two forms, as r²SCAN puts rutile above anatase, and hcp Co above bcc.", "In a wide-gap oxide of Ti, V, Nb, Ta, Mo or W, the gap in r²SCAN is typically 0 to 15% below the measured edge of absorption, by our tests.", "r²SCAN can choose the wrong magnetic order, or give one to a crystal that really has none."], "caution": "The crystal's structure or ground state is in some doubt; see the notes after the results.", "values": {"formation_energy_with_its_atom_put_in_its_element_eV": null, "element_as": null, "change_of_net_moment_muB": null}, "structure": {"cell": {"a": 7.437, "c": 10.67}, "sites": [["Gd", "4e", 0.1875, 0.6875, 0.2615], ["Mo", "2a", 0, 0, 0], ["Mo", "4e", 0.2076, 0.7076, 0.6445], ["O", "4e", 0.1952, 0.6952, 0.4807], ["O", "4e", 0.3726, 0.8726, 0.6899], ["O", "8f", 0.0019, 0.2255, 0.7038], ["O", "8f", 0.0404, 0.8113, 0.0958]], "relaxed_in": "r²SCAN", "starting_structure": "a calculated one from the Materials Project"}, "ground_state": {"method": "r²SCAN", "program": "dft", "energy_above_hull_meV_per_atom": 10, "magnetic_order": "antiferromagnetic", "kind_of_order_is_decided_in_this_method": false}, "notes_on_the_results": {"notes": ["Its energy isn't settled. Of the 34 atoms over 5.1 Å away, it moves 1 by more than the 0.5 Å that is allowed. The largest such move is O's 1.96 Å, so the supercell may be too small for it, or the crystal unstable. With the atom put back, the supercell doesn't return to the crystal's state, but stays 5.83 eV above it. In a supercell of 68 atoms that repeats every 10.5 Å, the calculation gave 13.70 eV for the vacancy, against ferromagnetic hcp Gd (space group P6_3/mmc). Relaxed again without the vacancy, the supercell stays 5.83 eV above the undistorted crystal, so the vacancy is set against the undistorted one, with only 0.05 eV taken off for that. The cell's net moment changed by 6.00 μB. A lone vacancy's energy in this crystal may be very different, so nothing here counts as a value. A learned potential (PET-OMat) gave DFT its first guess. Four further starting structures for DFT had a new bond between two of the vacancy's anions. Those gave no clearly lower form.", "The remaining notes are on the crystal's structure and ground state.", "The crystal lies 10 meV per atom above another structure of this formula, a measured one (COD 4002087) in space group C2/c.", "The magnetic order is undecided, since the lowest states are too close to rank with confidence."]}, "run_times": {"this_property": ["The learned potential PET-OMat, relaxations of a supercell with a vacancy (67 atoms, 1 defect position): 96 s on 16 vCPUs (Intel Xeon).", "r²SCAN relaxation in a fixed cell, 8 runs (4 k-points, spin-polarised): from 2.2 min (67 atoms, 18 steps) to 5.4 min (67 atoms, 35 steps) on 16 vCPUs (AMD EPYC), summing to 28 min.", "r²SCAN single point, 4 runs (spin-polarised): from 42 s (34 atoms, 54 k-points) to 2.5 min (68 atoms, 3×3×3 k-mesh) on 16 vCPUs (AMD EPYC), summing to 6.6 min.", "r²SCAN single point (34 atoms, 8 k-points, spin-polarised): 44 s on 4 vCPUs (Intel Xeon Platinum 8259CL).", "Together these used 9.6 vCPU-hours.", "Its runs, timed or not, include those on the perfect crystal, but not any shared ones behind its element's energy."]}}